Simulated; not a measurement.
{"formula": "Hf2Pd4Cu3", "space_group": "C2/m", "property": "orbital make-up of the electronic states", "method": {"name": "r²SCAN, with Löwdin's projections of the states", "program": "our DFT code", "known_error": "In our tests on 61 crystals, our DFT code and VASP agreed within 0.05 eV on a centre and 1 point on a share nine times in ten, but another choice of orbitals often changes a share by 10 to 60% of itself, and typically moves a centre by 0.1 eV, or by 0.3 for an early metal's d and 0.7 for a metal's p."}, "notes": ["Our DFT code projects the states on free atoms' orbitals, made orthogonal by Löwdin's method, and our own script averages over energy, so counts and shares are approximate.", "A shell's centre is the mean energy of the middle 80% of its filled states, over all its element's atoms, and its marks are the means around their 10% and 90% points. Its count includes its share of the bonds, so a formally empty shell has one too.", "Energies are from the Fermi level, and states are counted down to −12 eV, or −17 for Hf 5d. A shell may have gaps between its marks, so its centre is a mean and needn't be a level. Weight in a distant band can pull a mark far out, and the centre too.", "Densities of states are of both spins, and are converged to about 5%, except beside narrow peaks and in dips. Those at the Fermi level are averaged over about 0.1 eV, so beside a steep edge they take in its tail.", "The rest of the states lies in shells that aren't named, such as most elements' outer s, or in no orbital, as between the atoms. Most metals' empty p shells aren't projected on, so their neighbours' counts and shares take in part of that weight.", "These states are calculated without spin–orbit coupling, which would split Hf 5d."], "structure": {"cell": {"a": 8.683, "b": 3.926, "c": 8.265, "beta": 107.76}, "sites": [["Hf", "4i", 0.3247, 0, 0.7717], ["Pd", "4i", 0.015, 0, 0.3385], ["Pd", "4i", 0.3392, 0, 0.1109], ["Cu", "2a", 0, 0, 0], ["Cu", "4i", 0.3432, 0, 0.4495]], "relaxed_in": "r²SCAN", "starting_structure": "a calculated one from the Alexandria database"}, "values": {"filled_shells": {"Hf 5d": {"electrons_per_atom": 3.0, "centre_eV": -2.98, "lower_mark_eV": -5.4, "upper_mark_eV": -0.4}, "Pd 4d": {"electrons_per_atom": 9.3, "centre_eV": -3.53, "lower_mark_eV": -5.1, "upper_mark_eV": -1.8}, "Cu 3d": {"electrons_per_atom": 9.7, "centre_eV": -2.94, "lower_mark_eV": -4.4, "upper_mark_eV": -1.9}}, "states_at_the_fermi_level_per_eV_per_atom": 0.44, "mean_states_per_eV_per_atom_in_ranges_from_the_fermi_level": {"−1.5 to 0 eV": 0.5, "−0.3 to 0 eV": 0.46, "0 to 0.3 eV": 0.42, "0 to 1.5 eV": 0.36}, "shares_at_the_fermi_level_percent": {"Hf 5d": 39, "Pd 4d": 16, "Cu 3d": 7, "the rest": 37}, "states_at_the_fermi_level_per_eV_per_atom_of_its_element": {"Hf 5d": 0.78, "Pd 4d": 0.16, "Cu 3d": 0.091}}, "ground_state": {"method": "r²SCAN", "program": "our DFT code", "energy_above_hull_meV_per_atom": 74, "magnetic_order": "none"}, "notes_on_the_results": {"notes": ["Within 1.5 eV of the Fermi level the density of states, per eV and atom and averaged over about 0.1 eV, is highest (0.82) at the lower end of that range. Within 1.5 eV of the Fermi level it is lowest (0.20) at +0.85 eV."]}, "run_times": {"this_property": ["Our DFT code, r²SCAN single point with density of states (9 atoms, 500 k-points, 3,249-point k-mesh for the density of states): 67 s on 16 vCPUs (Intel Xeon)."]}}